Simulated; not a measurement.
{"formula": "Y2FeNi3Ge4", "space_group": "P-4m2", "property": "orbital make-up of the electronic states", "method": {"name": "r²SCAN, with Löwdin's projections of the states", "program": "our DFT code", "known_error": "In our tests on 61 crystals, our DFT code and VASP agreed within 0.05 eV on a centre and 1 point on a share nine times in ten, but another choice of orbitals often changes a share by 10 to 60% of itself, and typically moves a centre by 0.1 eV, or by 0.3 for an early metal's d and 0.7 for a metal's p."}, "notes": ["Our DFT code projects the states on free atoms' orbitals, made orthogonal by Löwdin's method, and our own script averages over energy, so counts and shares are approximate.", "A shell's centre is the mean energy of the middle 80% of its filled states, over all its element's atoms, and its marks are the means around their 10% and 90% points. Its count includes its share of the bonds, so a formally empty shell has one too.", "Energies are from the Fermi level, and states are counted down to −12 eV, or −17 for Y 4d, Ge 4s and Ge 4p. A shell may have gaps between its marks, so its centre is a mean and needn't be a level. Weight in a distant band can pull a mark far out, and the centre too.", "Densities of states are of both spins, and are converged to about 5%, except beside narrow peaks and in dips. Those at the Fermi level are averaged over about 0.1 eV, so beside a steep edge they take in its tail.", "The rest of the states lies in shells that aren't named, such as most elements' outer s, or in no orbital, as between the atoms. Most metals' empty p shells aren't projected on, so their neighbours' counts and shares take in part of that weight.", "The d shell of Y is wide enough to take in part of the neighbours' states, so its weight in the filled states and at the Fermi level can be too high.", "The remaining notes are on the crystal's structure and ground state.", "r²SCAN puts the magnetic metals Cr, Fe and Co too low in energy beside many of their compounds, so one that has been made can seem unstable, most of all where that element is among its competing phases.", "r²SCAN can give a metal moments that are too large, or that the real one lacks, and can choose the wrong order."], "values": {"filled_shells": {"Y 4d": {"electrons_per_atom": 2.2, "centre_eV": -2.82, "lower_mark_eV": -8.3, "upper_mark_eV": -0.4}, "Fe 3d": {"electrons_per_atom": 6.7, "centre_eV": -2.63, "lower_mark_eV": -4.3, "upper_mark_eV": -0.5}, "Ni 3d": {"electrons_per_atom": 8.9, "centre_eV": -2.17, "lower_mark_eV": -3.7, "upper_mark_eV": -1.0}, "Ge 4s": {"electrons_per_atom": 1.4, "centre_eV": -9.22, "lower_mark_eV": -11.3, "upper_mark_eV": -4.7}, "Ge 4p": {"electrons_per_atom": 3.1, "centre_eV": -3.51, "lower_mark_eV": -6.5, "upper_mark_eV": -0.9}}, "states_at_the_fermi_level_per_eV_per_atom": 0.4, "mean_states_per_eV_per_atom_in_ranges_from_the_fermi_level": {"−1.5 to 0 eV": 0.78, "−0.3 to 0 eV": 0.57, "0 to 0.3 eV": 0.44, "0 to 1.5 eV": 0.44}, "shares_at_the_fermi_level_percent": {"Ni 3d": 28, "Ge 4p": 22, "Y 4d": 22, "Fe 3d": 20, "Ge 4s": 2, "the rest": 6}, "states_at_the_fermi_level_per_eV_per_atom_of_its_element": {"Y 4d": 0.44, "Fe 3d": 0.81, "Ni 3d": 0.37, "Ge 4s": 0.023, "Ge 4p": 0.23}}, "structure": {"cell": {"a": 4.037, "c": 9.815}, "sites": [["Y", "2g", 0, 0.5, 0.253], ["Fe", "1a", 0, 0, 0], ["Ni", "1b", 0.5, 0.5, 0], ["Ni", "2g", 0, 0.5, 0.6243], ["Ge", "1c", 0.5, 0.5, 0.5], ["Ge", "1d", 0, 0, 0.5], ["Ge", "2g", 0, 0.5, 0.8641]], "relaxed_in": "r²SCAN", "starting_structure": "a calculated one from the Alexandria database"}, "ground_state": {"method": "r²SCAN", "program": "our DFT code", "energy_above_hull_meV_per_atom": 20, "magnetic_order": "antiferromagnetic"}, "notes_on_the_results": {"notes": ["Within 1.5 eV of the Fermi level the density of states, per eV and atom and averaged over about 0.1 eV, is highest (1.24) at the lower end of that range. Within 1.5 eV of the Fermi level it is lowest (0.33) at +1.00 eV."]}, "run_times": {"this_property": ["Our DFT code, r²SCAN single point with density of states (20 atoms, 144 k-points, 1,008-point k-mesh for the density of states, spin-polarised): 3.5 min on 16 vCPUs (AMD EPYC)."]}}